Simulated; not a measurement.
{"formula": "InP", "crystal": "InP", "space_group": "F-43m", "property": "how much a point defect lowers the lattice thermal conductivity", "of": {"defect": "Mo on In's site", "site": "4a (0, 0, 0)", "charge": 1, "unpaired_electrons": 2, "guest's_distance_from_that_site_in_r²SCAN_Å": 0.01, "masses_amu": {"Mo": 96.0, "In": 114.8}, "1e20_per_cm3_as_percent_of_the_atoms": 0.26}, "series": ["Defects on In's site in InP, at a charge of +1, as scatterers of heat", "Mo on In's site in InP, at each charge, as a scatterer of heat", "Mo on In's site in different crystals, at a charge of +1, as a scatterer of heat"], "method": {"programs": "VASP 6.6.1 for the forces, phono3py 4.13 for three-phonon scattering and the Boltzmann equation, FourPhonon 1.3 for four-phonon scattering, and our own scripts for the sum over the three lowest branches, isotope scattering (by Tamura's formula), relaxations, force constants and T-matrix", "steps": ["The defect's spin and starting structure were taken from a separate search of ours in VASP, among several structures. By that search's energies in r²SCAN+rVV10, set against HSE06's band edges, this is its stable charge for Fermi levels from 0 to 1.06 eV above the valence-band top, in a gap of 1.42 eV.", "It was relaxed in r²SCAN in supercells of 64 and 216 sites, and from r²SCAN's structure in HSE06 and in PBEsol in 64, each at that method's own lattice constants, in a uniform background charge, with its spin held. Since one k-point can distort a defect in the small supercell, r²SCAN relaxed it there with 4 symmetric ones, and the force that one alone then leaves was taken out of the other two methods' relaxations. Its distances and stretching constants are given for the large supercell in r²SCAN, and for the small one in the other two. ", "In each of those, force constants were calculated for the guest and its first neighbours, and for any far-moved or spin-bearing atoms and their neighbours, by moves of ±0.02 Å, with symmetry used for equivalent atoms. In r²SCAN's small supercell that was done for the nearest 17 atoms, out to about the second neighbours, and every method takes the outer ones' part from there. HSE06 and PBEsol take the change from the small supercell to the large one from r²SCAN. Further out, to about 12 Å, the change in the force constants comes from the defect's strain and the pure crystal's third-order constants.", "Each phonon's rate of scattering is the T-matrix's, which holds to all orders for one defect in an endless crystal (after Mingo and others, 2010). It's averaged over the defect's orientations, multiplied by the concentration, and added to the phonon's other rates. A rate that is given for a frequency is a weighted mean over the phonons within about 12% of it, each scaled to it as the fourth power (or within about 20% and as the square, for the pure crystal's). So near a sharp resonance it can be far from the rate at that very frequency. Mass and bonds interfere, so their separate parts don't add up to the whole. A resonance here is a frequency at which one scattering channel's phase shift rises through an odd multiple of π/2, where that channel scatters as strongly as it can. It may be sharp or very broad, and is counted only if the shift goes on by at least 0.1π before it falls back. The shifts are found with the crystal's spectrum smoothed over about 0.2% of its highest frequency, so a resonance that needs a sharper feature of that spectrum, such as a flat band's edge, isn't counted. In 200 tests on coarser grids of frequencies and wavevectors, 96% gave the same result within 3%. In the others the lowest resonance moved by up to 60%, or was found on only one grid.", "The pure crystal was relaxed in each method, at 0 K and with no thermal expansion. HSE06's was relaxed in r²SCAN with the hybrid's change in the forces and stress added, as found in a supercell of 64 atoms.", "Its harmonic force constants come from moving each atom by ±0.02 Å, in r²SCAN in a supercell of 216 atoms. HSE06's and PBEsol's are those, plus the method's own difference from r²SCAN in 64 atoms. Each supercell has one k-point, away from Γ, and a cutoff of 420 eV. The host's In has its d shell in the PAW core. The dipoles' long-range part has VASP's Born charges in PBEsol, and the electronic permittivity in r²SCAN from our DFT code. It's multiplied by 1.01 in HSE06 and 0.87 in PBEsol, as fitted to their distant force constants.", "Its third- and fourth-order constants were fitted to the forces in small, randomly shaken supercells, in r²SCAN and in PBEsol. HSE06 has no fit of its own. It takes r²SCAN's, with the third order multiplied by 1.04, the ratio of the two methods' cubic forces in one shaken supercell.", "The conductivity is the lattice's alone, with three-phonon, four-phonon and natural isotope scattering, and is a mean over directions unless one is named. Relaxation times were summed over a mesh of 29,791 wavevectors, except in the three lowest branches, which our own script summed over 6,000 distinct ones that crowd towards Γ. There the three- and four-phonon rates are interpolated, with the three-phonon ones near Γ calculated on meshes two and four times as fine. For longer waves than were calculated, both are taken to fall as the square of the frequency. What the full solution of the Boltzmann equation adds to the relaxation times' result was taken from a mesh of 9,261 wavevectors, and the tunnelling between branches was added."], "known_error": "This method missed our pass mark against measurements at 300 K. For 11 impurities that give few free carriers, r²SCAN's added thermal resistivity is typically off by a factor of 1.6, either way, where the mark was 1.5. The worst three are off by 2.5 to 3, and the conductivity itself typically by 22%. Of 21 pairs of their samples that differ clearly, 15 are in the right order. A twelfth impurity gave no result. It's much worse for dopants that give free carriers. For five in Si, 3C-SiC and GaN, the measured added resistivity is typically four times r²SCAN's, and can be far more, probably because the carriers' own scattering is left out. So these values aren't those of a crystal with that many free carriers. The change in the force constants is cut off beyond the nearest atoms, in every method alike. Against r²SCAN's own forces for a frozen sound wave, on ten dopants, that put the bonds' part of the scattering off by about 10% in the middle of the acoustic band, and by a typical factor of 1.5 (2.7 at worst) at the lowest frequencies tested, either way. Against published calculations of 12 defects, r²SCAN's added resistivity is within 40% for nine. For three shallow dopants it's about two to four times smaller than theirs, which we haven't explained."}, "results": {"r²SCAN": {"mean_conductivity_at_300_K_without_free_carriers_W_per_m_K": {"pure": 63.4, "1e17 per cm³": 63.4, "1e18 per cm³": 62.7, "1e19 per cm³": 57.2, "1e20 per cm³": 36.5, "1e21 per cm³": 17.0}, "defects_per_cm3_that_lower_it_by": {"a tenth": 1e+19, "half": 1.6e+20}, "with_1e20_defects_per_cm3": {"fall_at_300_K_percent": 42, "added_thermal_resistivity_at_300_K_m_K_per_kW": 12, "conductivity_at_300_K_with_part_of_the_scattering_W_per_m_K": {"the change of mass alone": 57.7, "the change of the bonds alone": 38.2}, "other_conductivities_W_per_m_K": {"at 200 K": {"pure": 114, "with_defects": 53.0}, "at 400 K": {"pure": 41.8, "with_defects": 27.7}, "at 600 K": {"pure": 23.1, "with_defects": 18.0}, "with boundaries that limit free paths to 20 nm, at 300 K": {"pure": 5.05, "with_defects": 4.12}, "with boundaries that limit free paths to 100 nm, at 300 K": {"pure": 14.2, "with_defects": 9.78}, "with boundaries that limit free paths to 1000 nm, at 300 K": {"pure": 36.9, "with_defects": 21.6}}, "below_which_half_of_the_heat_is_carried_by_relaxation_times_at_300_K": {"frequency_THz": {"pure": 1.5}, "free_path_nm": {"pure": 620}}, "mean_scattering_rates_of_phonons_at_300_K_per_ns": {"0.5 THz": {"by_the_defects": 0.011, "by_their_mass_alone": 0.0014, "by_their_bonds_alone": 0.0093, "in_the_pure_crystal": 1.2}, "1 THz": {"by_the_defects": 0.42, "by_their_mass_alone": 0.031, "by_their_bonds_alone": 0.36, "in_the_pure_crystal": 5.0}, "1.5 THz": {"by_the_defects": 5.9, "by_their_mass_alone": 0.32, "by_their_bonds_alone": 5.3, "in_the_pure_crystal": 5.9}, "2 THz": {"by_the_defects": 28, "by_their_mass_alone": 2.7, "by_their_bonds_alone": 26, "in_the_pure_crystal": 20}}}, "lowest_resonance": "none up to 3.2 THz, below which over 90% of the pure crystal's heat is carried", "the_guest's_neighbours": [{"to": "4 P", "distance_Å": 2.39, "stretching_constant_eV_per_Å2": 8.1}], "In's_neighbours_in_the_pure_crystal": [{"to": "4 P", "distance_Å": 2.58, "stretching_constant_eV_per_Å2": 5.6}], "principal_stiffnesses_against_moving_that_atom_alone_eV_per_Å2": {"Mo": [15.2, 15.2, 15.2], "In in the pure crystal": [9.1, 9.1, 9.1]}}, "HSE06": {"mean_conductivity_at_300_K_without_free_carriers_W_per_m_K": {"pure": 70.2, "1e17 per cm³": 70.1, "1e18 per cm³": 69.4, "1e19 per cm³": 63.3, "1e20 per cm³": 40.0, "1e21 per cm³": 18.0}, "defects_per_cm3_that_lower_it_by": {"a tenth": 1e+19, "half": 1.5e+20}, "with_1e20_defects_per_cm3": {"fall_at_300_K_percent": 43, "added_thermal_resistivity_at_300_K_m_K_per_kW": 11, "conductivity_at_300_K_with_part_of_the_scattering_W_per_m_K": {"the change of mass alone": 64.0, "the change of the bonds alone": 42.1}, "other_conductivities_W_per_m_K": {"at 200 K": {"pure": 124, "with_defects": 57.4}, "at 400 K": {"pure": 46.4, "with_defects": 30.5}, "at 600 K": {"pure": 26.5, "with_defects": 20.2}, "with boundaries that limit free paths to 20 nm, at 300 K": {"pure": 5.17, "with_defects": 4.27}, "with boundaries that limit free paths to 100 nm, at 300 K": {"pure": 14.8, "with_defects": 10.4}, "with boundaries that limit free paths to 1000 nm, at 300 K": {"pure": 39.8, "with_defects": 23.5}}, "below_which_half_of_the_heat_is_carried_by_relaxation_times_at_300_K": {"frequency_THz": {"pure": 1.6}, "free_path_nm": {"pure": 690}}, "mean_scattering_rates_of_phonons_at_300_K_per_ns": {"0.5 THz": {"by_the_defects": 0.012, "by_their_mass_alone": 0.0012, "by_their_bonds_alone": 0.01, "in_the_pure_crystal": 1.1}, "1 THz": {"by_the_defects": 0.37, "by_their_mass_alone": 0.027, "by_their_bonds_alone": 0.32, "in_the_pure_crystal": 4.9}, "1.5 THz": {"by_the_defects": 4.2, "by_their_mass_alone": 0.24, "by_their_bonds_alone": 3.7, "in_the_pure_crystal": 4.6}, "2 THz": {"by_the_defects": 22, "by_their_mass_alone": 2.1, "by_their_bonds_alone": 20, "in_the_pure_crystal": 17}}}, "lowest_resonance": "none up to 3.5 THz, below which over 90% of the pure crystal's heat is carried", "the_guest's_neighbours": [{"to": "4 P", "distance_Å": 2.39, "stretching_constant_eV_per_Å2": 7.8}], "In's_neighbours_in_the_pure_crystal": [{"to": "4 P", "distance_Å": 2.56, "stretching_constant_eV_per_Å2": 5.8}], "principal_stiffnesses_against_moving_that_atom_alone_eV_per_Å2": {"Mo": [14.8, 14.8, 14.8], "In in the pure crystal": [9.4, 9.4, 9.4]}}, "PBEsol": {"mean_conductivity_at_300_K_without_free_carriers_W_per_m_K": {"pure": 52.4, "1e17 per cm³": 52.4, "1e18 per cm³": 51.7, "1e19 per cm³": 46.4, "1e20 per cm³": 28.7, "1e21 per cm³": 14.1}, "defects_per_cm3_that_lower_it_by": {"a tenth": 8.4e+18, "half": 1.4e+20}, "with_1e20_defects_per_cm3": {"fall_at_300_K_percent": 45, "added_thermal_resistivity_at_300_K_m_K_per_kW": 16, "conductivity_at_300_K_with_part_of_the_scattering_W_per_m_K": {"the change of mass alone": 48.1, "the change of the bonds alone": 29.6}, "other_conductivities_W_per_m_K": {"at 200 K": {"pure": 97.6, "with_defects": 42.2}, "at 400 K": {"pure": 34.2, "with_defects": 21.8}, "at 600 K": {"pure": 18.5, "with_defects": 14.1}, "with boundaries that limit free paths to 20 nm, at 300 K": {"pure": 4.65, "with_defects": 3.69}, "with boundaries that limit free paths to 100 nm, at 300 K": {"pure": 12.4, "with_defects": 8.13}, "with boundaries that limit free paths to 1000 nm, at 300 K": {"pure": 30.6, "with_defects": 16.9}}, "below_which_half_of_the_heat_is_carried_by_relaxation_times_at_300_K": {"frequency_THz": {"pure": 1.4}, "free_path_nm": {"pure": 630}}, "mean_scattering_rates_of_phonons_at_300_K_per_ns": {"0.5 THz": {"by_the_defects": 0.02, "by_their_mass_alone": 0.0016, "by_their_bonds_alone": 0.018, "in_the_pure_crystal": 1.5}, "1 THz": {"by_the_defects": 0.94, "by_their_mass_alone": 0.039, "by_their_bonds_alone": 0.85, "in_the_pure_crystal": 4.5}, "1.5 THz": {"by_the_defects": 15, "by_their_mass_alone": 0.49, "by_their_bonds_alone": 15, "in_the_pure_crystal": 9.6}, "2 THz": {"by_the_defects": 48, "by_their_mass_alone": 3.4, "by_their_bonds_alone": 47, "in_the_pure_crystal": 27}}}, "lowest_resonance": "none up to 2.9 THz, below which over 90% of the pure crystal's heat is carried", "the_guest's_neighbours": [{"to": "4 P", "distance_Å": 2.36, "stretching_constant_eV_per_Å2": 8.6}], "In's_neighbours_in_the_pure_crystal": [{"to": "4 P", "distance_Å": 2.57, "stretching_constant_eV_per_Å2": 5.6}], "principal_stiffnesses_against_moving_that_atom_alone_eV_per_Å2": {"Mo": [16.0, 16.0, 16.0], "In in the pure crystal": [8.9, 8.9, 8.9]}}}, "agreement": "At 300 K, 1e20 of these defects per cm³ lower the mean conductivity by 42% in r²SCAN, 43% in HSE06 and 45% in PBEsol. So the methods roughly agree on the added resistivity, whose largest value is 1.47 times the smallest. Beside that of the In that it replaces, the guest's mean stiffness is 67% higher in r²SCAN, 59% higher in HSE06 and 80% higher in PBEsol. In every method the change of the bonds alone scatters more than that of mass. None of them has a resonance in the range that was searched.", "structure": {"host": {"cell_in_Å": {"r²SCAN": {"a": 5.947}, "HSE06": {"a": 5.922}, "PBEsol": {"a": 5.932}}, "sites_in_r²SCAN": [["In", "4a", 0.0, 0.0, 0.0], ["P", "4c", 0.25, 0.25, 0.25]], "starting_structure": "a measured one from the Crystallography Open Database"}, "the_guest's_place_in_r²SCAN_as_fractions_of_the_cell": [0.001, 0.001, 0.999], "nearby_atoms_in_r²SCAN_in_Å_from_the_guest_with_x_along_a_and_y_in_the_plane_of_a_and_b": [["Mo", 0.0, 0.0, 0.0], ["P", 1.37, 1.37, 1.39], ["P", -1.38, -1.38, 1.38], ["P", -1.39, 1.37, -1.37], ["P", 1.37, -1.39, -1.37], ["In", 2.95, 2.95, -0.02], ["In", -2.96, -0.03, -2.95], ["In", 0.02, 2.95, -2.95], ["In", 2.95, -0.03, 2.96], ["In", 2.95, -2.96, 0.03], ["In", -0.03, -2.96, -2.95], ["In", 2.95, 0.02, -2.95], ["In", -2.96, 2.95, 0.03], ["In", -0.03, 2.95, 2.96], ["In", -2.96, -2.96, -0.02], ["In", 0.02, -2.96, 2.96], ["In", -2.96, 0.02, 2.96]]}, "notes": {"on all the methods": ["These values are for this defect alone, spread at random, with no clusters or precipitates. The higher concentrations may be far more than the crystal can dissolve.", "A charged defect comes with free carriers or with other defects that balance its charge, and their own scattering is left out, as is any heat that carriers conduct. For a shallow dopant, the free carriers can scatter more than the dopant does.", "The charge's pull on the ions is included only within the supercell. In 16 tests in r²SCAN, carrying it on to 11 Å by Coulomb's law typically raised the added resistivity by about 10% (from −4 to +21%), so it's probably a little low here, unless other charges screen that pull. The rates at the lowest frequencies typically rose by half, and at most nearly threefold, while some others fell. In 56 more tests it moved the lowest resonance by over 10% in about a tenth, and at most by a factor of two.", "Scattering by the defect's spin, or by its hopping between equivalent distortions, is left out.", "Spin–orbit coupling is left out.", "In r²SCAN, the added resistivity at 1e20 per cm³ changes by 1.4% without the finest mesh of wavevectors, by relaxation times, and by 3.4% if the second neighbours' own force constants come from the strain alone.", "The pure crystal's own force constants and scattering rates were calculated once beforehand, in 161 core-hours, which the runs below leave out.", "VASP prints its BRMIX warning once in a charged cell's first, rough run, since that starts from neutral atoms' density. That one is harmless."]}, "run_times": ["r²SCAN relaxation in VASP, 3 runs (64 to 216 atoms): 568 to 2,760 s each on 32 vCPUs (AMD EPYC, Intel Xeon).", "r²SCAN relaxation in VASP (64 atoms): 93 s on 16 vCPUs (AMD EPYC).", "r²SCAN force constants in VASP (64 atoms): 852 s on 16 vCPUs (Intel Xeon).", "the change in the force constants, and the supercell's stability, 4 runs: 2 s each on 4 vCPUs (AMD EPYC).", "r²SCAN force constants in VASP, 2 runs (216 atoms): 2,309 to 3,524 s each on 32 vCPUs (AMD EPYC, Intel Xeon).", "the T-matrix, and the Boltzmann equation in phono3py, 3 runs: 279 to 314 s each on 16 vCPUs (AMD EPYC, Intel Xeon).", "the scattering's phase shifts, for any resonances, 3 runs: 73 to 78 s each on 16 vCPUs (AMD EPYC).", "HSE06 relaxation in VASP (64 atoms): 843 s on 32 vCPUs (Intel Xeon).", "HSE06 single point, with the orbitals' phases, in VASP (64 atoms): 354 s on 32 vCPUs (AMD EPYC).", "HSE06 force constants in VASP (64 atoms): 2,060 s on 32 vCPUs (AMD EPYC).", "PBEsol relaxation in VASP (64 atoms): 243 s on 16 vCPUs (Intel Xeon).", "PBEsol force constants in VASP (64 atoms): 416 s on 16 vCPUs (Intel Xeon)."]}